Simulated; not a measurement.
{"formula": "BaTe2", "space_group": "I4/mcm", "property": "shifts of the vibrations at Γ with pressure", "method": {"name": "harmonic modes at Γ, from force constants by displacements in r²SCAN+rVV10, in cells with 2% less and more volume, with the shape and atoms relaxed", "program": "The DFT code, with our own scripts for the modes and their slopes", "known_error": "In our tests on 14 insulators without moments, half of 62 measured slopes, all under 10 cm⁻¹ per GPa, were met within 0.4, and nine in ten within 1.1."}, "notes": ["A Grüneisen parameter is −d ln ν/d ln V, and a slope is that times the frequency over the bulk modulus, both at zero pressure and 0 K.", "Under 50 cm⁻¹ neither a Grüneisen parameter nor a slope counts as a value, since a small error in the forces can change them much.", "In our tests, two codes' Grüneisen parameters differed by up to 0.15 for lines above 170 cm⁻¹, and mostly by up to 0.4 for those from 90 to 150, and none under 90 was compared. For a line near 90 cm⁻¹ that pressure softens fast, they were −5.9 and −4.4.", "Polar modes are taken at their transverse frequencies.", "The values leave out spin–orbit coupling.", "The remaining notes are on the crystal's structure and ground state.", "Without spin–orbit coupling, a narrow gap in r²SCAN+rVV10 of a compound of Sb, Te, Hg or Tl can be too wide as well as too narrow."], "caution": "Some of these results are doubtful; see the notes after them.", "values": {"highest_mode_slope_cm-1_per_GPa": 3.7, "highest_mode_gruneisen_parameter": 0.68, "least_gruneisen_parameter_of_modes_from_50_cm-1": 0.61, "modes": [{"frequency_cm-1": 15, "symmetry": "A2g", "allowed_in": "neither Raman nor infrared", "gruneisen_parameter": null, "slope_cm-1_per_GPa": null, "kinetic_energy_and_motion": "Te 78%, Ba 22%; turns Te₂ groups"}, {"frequency_cm-1": 44, "symmetry": "Eg", "allowed_in": "Raman", "gruneisen_parameter": null, "slope_cm-1_per_GPa": null, "kinetic_energy_and_motion": "Te 53%, Ba 47%"}, {"frequency_cm-1": 63, "symmetry": "Eu", "allowed_in": "infrared", "gruneisen_parameter": 1.0, "slope_cm-1_per_GPa": 1.9, "kinetic_energy_and_motion": "Te 85%, Ba 15%; shifts Te₂ groups"}, {"frequency_cm-1": 69, "symmetry": "B1u", "allowed_in": "neither Raman nor infrared", "gruneisen_parameter": 1.9, "slope_cm-1_per_GPa": 4.0, "kinetic_energy_and_motion": "Te 100%; shifts Te₂ groups"}, {"frequency_cm-1": 99, "symmetry": "A2u", "allowed_in": "infrared", "gruneisen_parameter": 2.4, "slope_cm-1_per_GPa": 7.2, "kinetic_energy_and_motion": "Ba 65%, Te 35%"}, {"frequency_cm-1": 104, "symmetry": "B1g", "allowed_in": "Raman", "gruneisen_parameter": 1.2, "slope_cm-1_per_GPa": 3.9, "kinetic_energy_and_motion": "Te 100%; turns Te₂ groups"}, {"frequency_cm-1": 106, "symmetry": "Eu", "allowed_in": "infrared", "gruneisen_parameter": 2.4, "slope_cm-1_per_GPa": 7.6, "kinetic_energy_and_motion": "Te 50%, Ba 50%"}, {"frequency_cm-1": 107, "symmetry": "Eg", "allowed_in": "Raman", "gruneisen_parameter": 2.0, "slope_cm-1_per_GPa": 6.4, "kinetic_energy_and_motion": "Ba 53%, Te 47%"}, {"frequency_cm-1": 111, "symmetry": "A2g", "allowed_in": "neither Raman nor infrared", "gruneisen_parameter": 2.5, "slope_cm-1_per_GPa": 8.2, "kinetic_energy_and_motion": "Ba 78%, Te 22%"}, {"frequency_cm-1": 174, "symmetry": "A1g", "allowed_in": "Raman", "gruneisen_parameter": 0.61, "slope_cm-1_per_GPa": 3.2, "kinetic_energy_and_motion": "Te 100%; stretches Te–Te"}, {"frequency_cm-1": 181, "symmetry": "B2g", "allowed_in": "Raman", "gruneisen_parameter": 0.68, "slope_cm-1_per_GPa": 3.7, "kinetic_energy_and_motion": "Te 100%; stretches Te–Te"}], "bulk_modulus_GPa": 33, "percent_change_of_axes_for_1_percent_of_volume": {"a": 0.29, "c": 0.42}}, "structure": {"cell": {"a": 7.204, "c": 8.925}, "sites": [["Ba", "4a", 0, 0, 0.25], ["Te", "8h", 0.1368, 0.6368, 0]], "relaxed_in": "r²SCAN+rVV10", "starting_structure": "a calculated one from the Materials Project"}, "ground_state": {"method": "r²SCAN+rVV10", "program": "dft", "energy_above_hull_meV_per_atom": 0, "magnetic_order": "none"}, "notes_on_the_results": {"notes": ["The lowest frequency is too near zero to tell whether the crystal would distort, since for such a vibration a real one under 20 cm⁻¹ can't be told from an imaginary one.", "A separate calculation of its harmonic spectrum, by frozen waves, found no imaginary mode at its own wavevectors.", "The remaining notes are on the crystal's structure and ground state.", "Learned potentials relaxed some other structures of this formula and put them higher, and DFT didn't calculate them, so one may still be lower."]}, "run_times": {"this_property": ["r²SCAN+rVV10 relaxation in a fixed cell, 5 runs (6 atoms, 192 k-points): from 6 s (1 step) to 9 s (3 steps) on 16 vCPUs (AMD EPYC), summing to 36 s.", "r²SCAN+rVV10 finite-difference Γ-point phonons with their ground state, 3 runs (6 atoms, 75 k-points): 18 to 22 s each on 16 vCPUs (AMD EPYC), summing to 59 s.", "Together these used 25 vCPU-minutes."]}}